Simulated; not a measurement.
{"material": "amorphous Ti₄₉B₃₁Ta₂₀", "nominal_atomic_percent": {"B": 31.0, "Ta": 20.0, "Ti": 49.0}, "how_its_cells_were_made": "The learned potential PET-MAD-S 1.6 cooled 6 melts of about 100 atoms (starting temperature 3900 to 4500 K) at 110 to 120 K/ps, with its pressure corrected to DFT's, to 45% of their starting temperature, and then to 300 K in a few ps. VASP, in r²SCAN at one k-point, without spin, then relaxed each glass's atoms and volume at 0 K. So fast a quench leaves more disorder than a real glass has, and the composition may really crystallise or unmix.", "cell": "Number 1 of 6. One cell's values scatter about the glass's.", "atoms_in_the_cell": {"B": 30, "Ta": 20, "Ti": 48}, "structure": {"method": "A learned potential's quench, relaxed in r²SCAN by VASP.", "cubic_cell_side_angstrom": 11.107, "positions_angstrom": {"B": [[3.66, 3.08, 2.59], [0.3, 10.03, 4.66], [4.53, 10.6, 4.99], [4.35, 2.84, 0.83], [6.56, 6.24, 4.1], [10.8, 8.36, 8.26], [0.96, 2.09, 1.6], [1.23, 0.71, 7.03], [3.35, 3.21, 5.83], [5.52, 10.33, 6.28], [1.96, 2.6, 2.95], [3.63, 5.7, 2.45], [1.39, 0.17, 5.41], [8.55, 5.59, 6.91], [9.28, 0.16, 8.12], [0.49, 4.88, 5.38], [4.39, 4.41, 1.61], [4.9, 11.1, 3.44], [1.16, 6.16, 0.13], [8.2, 4.02, 10.35], [5.78, 6.4, 10.45], [8.33, 10.72, 4.8], [3.03, 10.37, 0.12], [5.46, 10.62, 1.95], [4.71, 10.43, 0.42], [9.77, 9.63, 7.57], [2.28, 7.41, 6.65], [5.77, 10.21, 10.17], [0.55, 4.11, 7.21], [9.82, 10.71, 3.89]], "Ta": [[8.01, 4.86, 2.84], [2.08, 10.85, 9.04], [10.85, 2.05, 8.09], [9.21, 9.14, 0.65], [9.97, 0.86, 1.49], [4.4, 6.44, 8.26], [3.52, 6.49, 0.14], [2.08, 4.12, 1.11], [9.71, 3.71, 5.98], [6.94, 5.24, 8.67], [1.88, 7.53, 8.93], [6.41, 0.97, 5.17], [1.06, 9.39, 6.8], [7.95, 10.1, 9.6], [8.26, 2.76, 1.3], [3.4, 0.92, 1.75], [1.14, 2.56, 5.51], [4.05, 4.17, 9.91], [8.04, 6.36, 0.13], [2.55, 5.16, 6.61]], "Ti": [[11.04, 6.38, 7.1], [9.31, 6.15, 4.82], [3.98, 6.89, 4.54], [6.65, 6.96, 6.26], [8.89, 1.8, 3.93], [6.41, 2.68, 9.49], [8.71, 7.57, 8.07], [3.58, 1.65, 4.36], [10.19, 0.33, 6.06], [1.02, 7.3, 4.76], [5.93, 9.03, 4.15], [8.0, 1.92, 7.4], [6.53, 0.76, 0.33], [9.56, 8.78, 5.34], [5.75, 0.28, 8.24], [1.06, 10.94, 0.78], [5.14, 3.14, 7.12], [10.47, 6.9, 10.05], [8.07, 7.74, 2.79], [10.31, 6.44, 1.9], [3.72, 8.92, 1.84], [6.26, 4.26, 0.43], [2.33, 4.61, 3.95], [4.09, 8.77, 6.77], [3.4, 0.34, 6.68], [5.85, 2.14, 2.66], [3.99, 1.18, 10.18], [10.73, 10.2, 9.58], [11.06, 9.1, 2.65], [2.6, 9.83, 4.1], [7.18, 4.17, 5.57], [1.03, 2.12, 10.43], [3.99, 8.95, 9.86], [0.69, 0.78, 3.41], [10.88, 3.69, 3.12], [1.33, 4.76, 9.35], [4.98, 4.35, 4.19], [7.61, 9.87, 6.81], [6.32, 8.1, 8.92], [5.69, 6.44, 1.99], [9.64, 4.48, 8.68], [6.35, 8.84, 0.77], [1.37, 8.54, 0.2], [2.55, 2.54, 8.01], [7.66, 10.76, 2.66], [1.81, 6.88, 2.33], [8.99, 1.69, 10.02], [10.44, 4.24, 0.18]]}}, "density": {"method": "The volume that VASP's r²SCAN gave after the learned potential's quench.", "known_error": "Against 31 measured amorphous metals it was 3% high on average, and its root-mean-square error in a change was 9%.", "g_per_cm3": 7.56}, "resistivity": {"method": "Calculated by the Kubo–Greenwood formula, in r²SCAN without spin, by our plane-wave PAW DFT code, at 500 eV on a shifted 3×3×3 mesh. The formula's delta function is broadened to a half-width of 0.1 eV at 1/e of its height. The conductivity is averaged over the axes. The structure is VASP's relaxed one, with no thermal motion, so the temperature enters only by the Fermi function. Spin–orbit coupling, localisation beyond the cell, and a real sample's impurities, voids and surfaces are left out.", "known_error": "It narrowly missed our bar on 93 measured amorphous metals with under 40% of Mn, Fe and Co. It was about 10% low on average, and the root-mean-square error of the logarithm was 26% (32% among films), against 53% for one constant. By a split made afterwards, the 71 that are based on transition metals give 21% against 28%, with 83% of clearly different pairs in the right order, where our bar is 85%. All ten that measure over 300 µΩ cm came out at 0.4 to 0.7 of that. Only one of the 93 held nitrogen, and none was a boride or phosphide of an early transition metal.", "cautions": ["Some of these results are doubtful; see the notes after them."], "at_300_k_microohm_cm": 225.0, "at_other_broadenings_microohm_cm": {"0.05 eV": 238.0, "0.2 eV": 207.0, "0.4 eV": 191.0}, "notes_on_the_results": {"cautions": ["In this cell, the program found no broadening at which the conductivity is level at 300 K.", "The ten checked alloys that were calculated at over 200 µΩ cm came out at 0.5 to 1.4 of their measured values, and mostly too low."]}}, "density_of_states": {"method": "Our sums over the same levels, in r²SCAN without spin, by our plane-wave PAW DFT code, each broadened by exp(−x²/s²) with s = 0.15 eV, and counting both spins.", "known_error": "It wasn't checked against measurements. A measured Sommerfeld coefficient is larger than the bare one, by the electrons' coupling to vibrations and spins.", "at_the_fermi_level_per_ev_and_atom": 0.73}, "run_times": ["r²SCAN ground state and Kubo–Greenwood sums in our DFT code (98 atoms): 177 s on 16 vCPUs (AMD EPYC)."]}